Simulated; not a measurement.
{"material": "A free film of monoclinic (P2₁/c) HfO2 with (011) faces, 8 layers of cations thick, at -1.5% biaxial strain, bare", "series": ["A free film of monoclinic (P2₁/c) HfO2 with (011) faces, 8 layers of cations thick, bare. What changes is the strain.", "A free film of a compound in the phase monoclinic (P2₁/c) with (011) faces, 8 layers of cations thick, at -1.5% biaxial strain, bare. What changes is the compound.", "A free film of HfO2 with faces that come from the fluorite cube's {110}, 8 layers of cations thick, at -1.5% biaxial strain, bare. What changes is the phase and its face."], "method": "Plane-wave PAW DFT in VASP 6.6.1, with static nuclei and a 600 eV cutoff, on a neutral periodic film of Hf16O32 with 14 Å of vacuum and a dipole correction. It was cut from the crystal's r²SCAN+rVV10 structure (indexed on a cell of 5.087, 5.183 and 5.249 Å at 90.0°, 99.3° and 90.0°), with a face of 5.010 × 7.266 Å at 83.4°. Energies are on a 3×1 k-mesh that is shifted off Γ. Levels are on a 2×2 one with Γ, which can miss a band's edge, and so are HSE06's energies, as differences from r²SCAN+rVV10's. One-shot HSE06 is HSE06's energy and levels on r²SCAN+rVV10's orbitals, without self-consistency. There is no vibrational energy, substrate or electrode. The learned potential PET-MAD, with an electrostatic term of ours, relaxed 399 arrangements of a face on 2 cuts of the crystal, with the inside held, and then 15 whole films. It also relaxed 7 starts made from the forms that like films take at another thickness or strain, in a smaller cell or in a like compound. With steps from PET-MAD, r²SCAN+rVV10 relaxed 1 structure. No larger cell was searched, and no other phase unless this film or a like one fell into it. Every atom was free, with no symmetry. The other functionals' values are single points on that structure and on its crystal's. By our own marks, a film keeps its phase if at most a twentieth of its middle layers' bonds break, as few are new, and as vectors they lie within 0.42 Å of the crystal's on average. A bond that moves by over 1.2 Å counts as broken.", "known_errors": ["r²SCAN+rVV10's bare surface energies, as means over Wulff shapes, against 17 measured on oxides, nearly all by calorimetry on powders: 28% off on average (our mark is 25%), and 7 are too large in size; the changes between them are 79% off (mark 50%), and 37 of 49 go the right way. This missed our marks. The measurements disagree too: monoclinic ZrO2 has 3.45 J/m² by its heat of solution (Radha et al., 2009), and 1.93 by that of adsorbing water (Drazin and Castro, 2015).", "r²SCAN+rVV10's shifts of the outer atoms, against 18 from diffraction on TiO2, Al2O3, MgO and ZnO: 64% off on average (our mark is 40%), and 12 are too large in size; 16 of 18 have the right sign. This missed our marks.", "The crystals' ionisation energies in HSE06, one-shot or self-consistent, against 9 from photoemission on oxides and GaN: 7% off on average (our mark is 10%), and 3 are too large in size; the changes between them are 71% off (mark 50%), and 24 of 27 go the right way. This missed our marks.", "A search with twice the effort, from another seed, found a lower form, by over 0.02 J/m², in 0 of 40 bare films that keep their phase. The largest gain was 0.00 J/m², or 0% of their mean surface energy.", "The records give the forms so found, but a film with no such start may have missed as much.", "In PBEsol, Quantum ESPRESSO's energies for each area differ from VASP's by 1.1% on average, in 82 of our bare films.", "On average over the 348 of our bare HfO2 films that had both, one-shot HSE06 differs from self-consistent HSE06 by 0.3% in the energy for each area, +0.05 eV (+0.6%) in the ionisation energy and +0.13 eV (+2.5%) in the gap.", "Another code, our DFT code, with its own PAW files, puts the polar, antipolar and tetragonal crystals' r²SCAN+rVV10 energies over the monoclinic's within 2.1 meV per cation of VASP's, and within 3.5%."], "thickness_at_the_crystal's_density_nm": 1.48, "r²SCAN+rVV10_phase": "Of the 78 bonds that its middle has as cut, it has broken 0, and it has made 0 new. As vectors they lie 0.07 Å from the crystal's. The coordination there is 6.8. So it keeps its phase.", "energies": {"about": "The film's energy over that of its crystal under the same strain, for the area of its two faces, so it's their mean.", "surface_energy_J_per_m2": {"r²SCAN+rVV10": 2.025, "r²SCAN": 1.78, "PBEsol": 1.666, "LDA": 1.917, "one-shot HSE06": 1.647, "HSE06": 1.643, "spread_as_percent_of_the_main_value": 19}, "the_compound's_usual_phase": "monoclinic (P2₁/c)", "the_film's_energy_over_that_phase's_crystal_meV_per_cation": {"r²SCAN+rVV10": 588.2, "r²SCAN": 526.9, "PBEsol": 488.5, "LDA": 542.0, "one-shot HSE06": 488.6, "HSE06": 487.8}, "its_own_crystal's_part_of_that_meV_per_cation": {"r²SCAN+rVV10": 17.0, "r²SCAN": 24.7, "PBEsol": 18.3, "LDA": 1.2, "one-shot HSE06": 23.9, "HSE06": 24.1}}, "r²SCAN+rVV10_stress": {"about": "The film's stress beyond its crystal's, as the mean of its two faces. It's positive where a face would shrink, and x is along the cell's first axis.", "surface_stress_N_per_m": {"xx": 0.03, "yy": 5.28, "xy": 0.94}, "the_crystal's_own_GPa": {"xx": -5.03, "yy": -5.71, "xy": 0.78}}, "levels_eV": {"the_top's_vacuum_over_the_bottom's": {"r²SCAN+rVV10": 0.0, "r²SCAN": 0.0, "PBEsol": 0.0, "LDA": 0.0, "HSE06": 0.0}, "about_the_edges": "Against the vacuum beside each face. The film's own edges are its last filled and first empty levels, wherever in the film they lie. The crystal's edges are those of the bulk, placed by the mean potential at the middle layers' cations, so they leave out surface states and confinement.", "the_film's_own_edges": {"r²SCAN+rVV10": {"top": {"ionisation_energy": 7.01, "electron_affinity": 2.44}, "bottom": {"ionisation_energy": 7.01, "electron_affinity": 2.43}, "gap": 4.57}, "one-shot HSE06": {"top": {"ionisation_energy": 7.77, "electron_affinity": 1.97}, "bottom": {"ionisation_energy": 7.76, "electron_affinity": 1.97}, "gap": 5.79}, "HSE06": {"top": {"ionisation_energy": 7.72, "electron_affinity": 2.03}, "bottom": {"ionisation_energy": 7.72, "electron_affinity": 2.03}, "gap": 5.68}}, "the_crystal's_edges": {"r²SCAN+rVV10": {"top": {"ionisation_energy": 7.25, "electron_affinity": 2.56}, "bottom": {"ionisation_energy": 7.25, "electron_affinity": 2.56}, "gap": 4.69}, "one-shot HSE06": {"top": {"ionisation_energy": 7.99, "electron_affinity": 2.1}, "bottom": {"ionisation_energy": 7.99, "electron_affinity": 2.1}, "gap": 5.89}, "HSE06": {"top": {"ionisation_energy": 7.96, "electron_affinity": 2.16}, "bottom": {"ionisation_energy": 7.96, "electron_affinity": 2.16}, "gap": 5.79}}}, "r²SCAN+rVV10_structure": {"about": "Coordinations are Hoppe's effective ones, with their weighted bond lengths. An anion's charge is Bader's, with its hydrogens'. A face's anions are those down to 1.2 Å under its outer layer of cations.", "space_group_within_0.05_A": "P-1", "its_cut_leaves_two_like_faces": true, "the_crystal": {"coordination": 6.8, "bond_A": 2.117, "bader_charge_e": 2.65, "anions": ["4 O on 3 cations at 2.07 Å, -1.30 e", "4 O on 4 cations at 2.17 Å, -1.35 e"]}, "layers_of_cations_from_the_top": {"coordination": [5.2, 6.1, 6.8, 6.8, 6.8, 6.8, 6.1, 5.2], "bond_A": [2.061, 2.102, 2.12, 2.119, 2.119, 2.12, 2.102, 2.061], "bader_charge_e": [2.58, 2.62, 2.65, 2.65, 2.65, 2.65, 2.62, 2.58]}, "spacings_between_them_A": [1.39, 2.19, 1.555, 2.148, 1.554, 2.191, 1.39], "their_changes_from_the_crystal's_percent": [-10.9, 2.2, -0.3, 0.2, -0.3, 2.2, -10.9], "each_face's_anions_and_any_foreign_ones_inside": {"top": ["2 O on 2 cations at 2.00 Å, -1.25 e", "3 O on 3 cations at 2.10 Å, -1.32 e"], "bottom": ["2 O on 2 cations at 2.00 Å, -1.25 e", "3 O on 3 cations at 2.10 Å, -1.32 e"]}, "cell_A": [[5.01, 0.0, 0.0], [0.836, 7.218, 0.0], [0.0, 0.0, 28.0]], "fractional_positions": {"O": "0.8072 0.1864 0.7500; 0.2767 0.5320 0.7397; 0.7784 0.7002 0.7313; 0.2609 0.9188 0.7085; 0.4707 0.2175 0.6844; 0.9498 0.4085 0.6673; 0.8437 0.9304 0.6609; 0.4812 0.5779 0.6558; 0.3437 0.0222 0.6069; 0.9847 0.6674 0.6038; 0.8790 0.1835 0.5976; 0.3668 0.3810 0.5711; 0.5385 0.7003 0.5612; 0.0278 0.9020 0.5333; 0.9162 0.4177 0.5297; 0.5609 0.0558 0.5234; 0.4185 0.5212 0.4766; 0.0632 0.1594 0.4702; 0.9516 0.6751 0.4667; 0.4409 0.8768 0.4388; 0.6127 0.1961 0.4289; 0.1005 0.3937 0.4024; 0.9947 0.9097 0.3961; 0.6357 0.5550 0.3931; 0.4983 0.9993 0.3442; 0.1358 0.6468 0.3391; 0.0297 0.1687 0.3326; 0.5088 0.3596 0.3156; 0.7185 0.6583 0.2914; 0.2011 0.8769 0.2686; 0.7027 0.0452 0.2602; 0.1722 0.3908 0.2500", "Hf": "0.6389 0.9753 0.7222; 0.6353 0.4355 0.7212; 0.1136 0.6698 0.6828; 0.1267 0.1379 0.6614; 0.7066 0.4636 0.6007; 0.7223 0.9163 0.5871; 0.1864 0.1656 0.5426; 0.1929 0.6227 0.5341; 0.7865 0.9544 0.4659; 0.7930 0.4115 0.4574; 0.2571 0.6608 0.4129; 0.2729 0.1135 0.3993; 0.8527 0.4393 0.3386; 0.8658 0.9074 0.3171; 0.3441 0.1417 0.2787; 0.3406 0.6018 0.2777"}}, "run_times": ["a crystal's r²SCAN+rVV10 relaxation in VASP, with steps from PET-MAD, 2 runs (12 atoms): 412 to 473 s each on 16 vCPUs (AMD EPYC).", "a search of the faces with the learned potential PET-MAD, 3 runs (48 atoms): 110 to 471 s each on 16 vCPUs (AMD EPYC, Intel Xeon).", "a film's r²SCAN+rVV10 relaxation in VASP, with steps from PET-MAD (48 atoms): 477 s on 16 vCPUs (AMD EPYC).", "relaxations with the learned potential PET-MAD, 3 runs (48 atoms): 23 to 40 s each on 8 vCPUs (AMD EPYC).", "a film's single points in VASP, in r²SCAN+rVV10, r²SCAN, PBEsol and the LDA, with Bader's charges by critic2 (48 atoms): 611 s on 16 vCPUs (Intel Xeon).", "a film's one-shot HSE06 single point in VASP, after one in r²SCAN+rVV10 (48 atoms): 774 s on 16 vCPUs (AMD EPYC).", "a film's HSE06 single point in VASP, after one in r²SCAN+rVV10 (48 atoms): 5,231 s on 32 vCPUs (Intel Xeon).", "a crystal's single points in VASP, in r²SCAN+rVV10, r²SCAN, PBEsol and the LDA, with Bader's charges by critic2, 2 runs (12 atoms): 170 to 224 s each on 8 vCPUs (AMD EPYC, Intel Xeon).", "a crystal's one-shot HSE06 single point in VASP, after one in r²SCAN+rVV10, 3 runs (12 atoms): 135 to 267 s each on 8 vCPUs (AMD EPYC).", "a crystal's HSE06 single point in VASP, after one in r²SCAN+rVV10, 3 runs (12 atoms): 583 to 667 s each on 32 vCPUs (AMD EPYC, Intel Xeon).", "a crystal's single points in VASP, in r²SCAN+rVV10, r²SCAN, PBEsol and the LDA, with Bader's charges by critic2 (12 atoms): 176 s on 16 vCPUs (AMD EPYC)."]}